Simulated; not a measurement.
{"formula": "Mg4Rh2AlSi", "space_group": "P-6m2", "property": "optical response and colour of a metal", "method": {"name": "r²SCAN", "program": "dft", "known_error": "In our tests on 21 metals, its reflectance near 633 nm missed the measured one by 4 percentage points in the median, but by 19 to 28 in copper, TiN and AuAl₂, and in an earlier test by 38 in VN."}, "notes": ["The spectrum is that of independent particles, without local fields or spin–orbit coupling. The free electrons' damping isn't calculated, but taken as 0.1 eV. The transitions between bands are smeared by 0.1 eV, and their lifetimes, which would smooth peaks and dips, are left out.", "A reflectance is a flat surface's at normal incidence, and the colour is that of its mirror reflection in daylight. They and ε are means over polarisations. The film is free-standing and has that mean ε, and the sunlight is AM1.5G. The sphere is far smaller than the wavelength, and a value for a range is a mean over photon energy. The dip is the lowest clear local minimum from 390 to 750 nm, and its place is only rough.", "The lowest plasmon is taken as the first energy at which ε₁ rises through zero with an ε₂ under 2, or under 5 if that zero is sharp. The strongest peak of energy loss can lie far higher. Over 8 eV ε₁ often grazes zero, so the plasmon can be many eV wide, and another zero could have counted. Its energy hasn't been tested against measurement."], "structure": {"cell": {"a": 4.209, "c": 8.942}, "sites": [["Mg", "2g", 0, 0, 0.3346], ["Mg", "2h", "1/3", "2/3", 0.1685], ["Rh", "1a", 0, 0, 0], ["Rh", "1d", "1/3", "2/3", 0.5], ["Al", "1e", "2/3", "1/3", 0], ["Si", "1f", "2/3", "1/3", 0.5]], "relaxed_in": "r²SCAN", "starting_structure": "a calculated one from the Open Quantum Materials Database"}, "values": {"unscreened_plasma_energy_of_free_electrons_eV": 5.44, "least_unscreened_plasma_energy_over_polarisations_eV": 1.88, "polarisation_of_plasmon_and_onset": "across c", "lowest_plasmon_eV": 15.23, "interband_onset_eV": null, "reflectance_percent": {"450 nm": 58, "550 nm": 54, "633 nm": 51, "650 nm": 52}, "permittivity_at_633_nm": {"ε1": 2.2, "ε2": 14}, "dip_in_reflectance": {"wavelength_nm": 620, "reflectance_percent": 51}, "interband_ε2": {"0.5 eV": 13, "0.75 eV": 19, "1 eV": 15, "1.25 eV": 16, "1.5 eV": 14, "2 eV": 15, "3 eV": 11, "5 eV": 5.5}, "colour_CIELAB": {"L*": 78, "a*": -1, "b*": -4, "C*": 4}, "sunlight_absorbed_by_an_opaque_piece_percent": 42, "daylight_through_a_10_nm_film_percent": 29, "width_of_hyperbolic_range_eV": 0.19, "absorption_of_a_small_sphere_in_water_um2_per_um3": {"400 to 700 nm": 17, "700 to 1350 nm": 4.7}, "mean_interband_ε2_from_800_to_2500_nm": 16}, "ground_state": {"method": "r²SCAN", "program": "dft", "energy_above_hull_meV_per_atom": 46, "magnetic_order": "none"}, "notes_on_the_results": {"notes": ["The free electrons' plasma energy is 5.44 eV (6.5 across c and 1.9 along c). The plasmon is given for light polarised across c, where the crystal conducts best. That polarisation's ε₁ first rises through zero at 3.57 eV, but with an ε₂ of 6.3 that is too damped to count as a plasmon. The lowest zero that is sharp, or has little loss, is the plasmon at 15.23 eV.", "Up to 8 eV, the mean ε₂ of the transitions between bands has local peaks of 20 at 0.7 eV, 17 at 2.2 eV and 10 at 3.7 eV. For light polarised across c, the ε₂ of the transitions between bands is already over 1 at 0.3 eV, the lowest energy that is looked at, so no onset is given. A clear window, in which it stays under 1 just above the plasmon, is looked for only where the plasmon lies under 5 eV.", "At 633 nm, by axis, ε is −4.2 + 15i across c and 15 + 12i along c. Depending on the polarisation, it reflects 56% across c and 42% along c, a contrast of 14 points.", "Between 0.5 and 5 eV, a small sphere of it in water absorbs with its most prominent peak at 3.28 eV, where its cross-section for each volume is 55 μm² per μm³ and ε is −2.9 + 4.7i for the polarisation that absorbs most. By 5 eV that cross-section has risen further, to 89. The sphere's plasmon needs ε₁ near −3.5 and a small ε₂.", "From 0.84 eV to 1.03 eV the crystal is hyperbolic: ε₁ is negative for one polarisation and positive for another, and in both larger in size than ε₂. The loss matters least at 0.92 eV, where ε is −34 + 24i across c and 9.6 + 7.3i along c. Its lower end is set by the positive ε₁, and just beyond it ε is 7.9 + 8.1i along c. Its upper end is set by the negative ε₁, and just beyond it ε is −22 + 23i across c."]}, "run_times": {"this_property": ["r²SCAN single point with independent-particle optics (8 atoms, 500 k-points, 93 bands, k·p interpolation between the k-points): 59 s on 4 vCPUs (AMD EPYC)."]}}